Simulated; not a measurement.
{"formula": "PuAs", "space_group": "Pm-3m", "property": "optical response and colour of a metal", "method": {"name": "r²SCAN", "program": "dft", "known_error": "In our tests on 21 metals, its reflectance near 633 nm missed the measured one by 4 percentage points in the median, but by 19 to 28 in copper, TiN and AuAl₂, and in an earlier test by 38 in VN."}, "notes": ["The spectrum is that of independent particles, without local fields or spin–orbit coupling. The free electrons' damping isn't calculated, but taken as 0.1 eV. The transitions between bands are smeared by 0.1 eV, and their lifetimes, which would smooth peaks and dips, are left out.", "A reflectance is a flat surface's at normal incidence, and the colour is that of its mirror reflection in daylight. They and ε are means over polarisations. The film is free-standing and has that mean ε, and the sunlight is AM1.5G. The sphere is far smaller than the wavelength, and a value for a range is a mean over photon energy. The dip is the lowest clear local minimum from 390 to 750 nm, and its place is only rough.", "The lowest plasmon is taken as the first energy at which ε₁ rises through zero with an ε₂ under 2, or under 5 if that zero is sharp. The strongest peak of energy loss can lie far higher. Over 8 eV ε₁ often grazes zero, so the plasmon can be many eV wide, and another zero could have counted. Its energy hasn't been tested against measurement.", "The remaining notes are on the crystal's structure and ground state.", "A real form can lie above another if it is made at high pressure or temperature. DFT can also misrank two forms, as r²SCAN puts rutile above anatase, and hcp Co above bcc.", "A partly filled 5f shell has several states in r²SCAN, and a calculation can end in one that is up to 0.1 eV per atom above the lowest, with another gap and another ranking of the magnetic orders. In our tests, r²SCAN's volumes for metals with moments on plutonium ran from 6% too small to 10% too large.", "The ground state's moments on plutonium are the spins alone, without the orbital moments that spin–orbit coupling brings. The real moments on plutonium, and their order, may be quite different, and in many such metals they vanish.", "DFT can miss strong correlation in the 5f bands of plutonium, so the real states at the Fermi level may be quite different.", "r²SCAN can give a metal moments that are too large, or that the real one lacks, and can choose the wrong order."], "caution": "Some of these results are doubtful; see the notes after them.", "structure": {"cell": {"a": 3.579}, "sites": [["Pu", "1a", 0, 0, 0], ["As", "1b", 0.5, 0.5, 0.5]], "relaxed_in": "r²SCAN", "starting_structure": "a calculated one from the Materials Project"}, "values": {"unscreened_plasma_energy_of_free_electrons_eV": 1.84, "polarisation_of_plasmon_and_onset": "in the direction in which the crystal conducts best", "lowest_plasmon_eV": 15.37, "interband_onset_eV": null, "reflectance_percent": {"450 nm": 32, "550 nm": 44, "633 nm": 50, "650 nm": 51}, "permittivity_at_633_nm": {"ε1": 3.0, "ε2": 19}, "dip_in_reflectance": {"wavelength_nm": 440, "reflectance_percent": 32}, "interband_ε2": {"0.5 eV": 30, "0.75 eV": 18, "1 eV": 20, "1.25 eV": 23, "1.5 eV": 21, "2 eV": 18, "3 eV": 8.3, "5 eV": 12}, "colour_CIELAB": {"L*": 73, "a*": 1, "b*": 13, "C*": 13}, "sunlight_absorbed_by_an_opaque_piece_percent": 53, "daylight_through_a_10_nm_film_percent": 32, "width_of_hyperbolic_range_eV": null, "absorption_of_a_small_sphere_in_water_um2_per_um3": {"400 to 700 nm": 15, "700 to 1350 nm": 4.6}, "mean_interband_ε2_from_800_to_2500_nm": 21}, "ground_state": {"method": "r²SCAN", "program": "dft", "energy_above_hull_meV_per_atom": 246, "magnetic_order": "antiferromagnetic"}, "notes_on_the_results": {"notes": ["The DFT code chose how many empty bands to sum for the spectrum, and its ε₁ includes the higher ones' part at each photon energy. The spectrum's run starts from the saved density of an earlier SCF, which was checked to have the ground state's energy and moments. That SCF may have taken several tries, with other starts or solvers. Those count in the run's time, but not in its input, iterations or warnings.", "The free electrons' plasma energy is 1.84 eV (2.0 along a, 2.0 along b and 1.6 along c). The plasmon is given for light polarised in the direction in which the crystal conducts best. That polarisation's ε₁ first rises through zero at 0.43 eV, but with an ε₂ of 37 that is too damped to count as a plasmon. The lowest zero that is sharp, or has little loss, is the plasmon at 15.37 eV.", "Up to 8 eV, the mean ε₂ of the transitions between bands has a local peak of 15 at 3.8 eV. For light polarised in the direction in which the crystal conducts best, the ε₂ of the transitions between bands is already over 1 at 0.3 eV, the lowest energy that is looked at, so no onset is given. A clear window, in which it stays under 1 just above the plasmon, is looked for only where the plasmon lies under 5 eV.", "At 633 nm, depending on the polarisation, the reflectance runs from 49 to 51%, a contrast of 3 points by the unrounded values.", "Between 0.5 and 5 eV, a small sphere of it in water absorbs with its most prominent peak at 2.64 eV, where its cross-section for each volume is 20 μm² per μm³ and ε is 2.4 + 9.5i for the polarisation that absorbs most. By 5 eV that cross-section has risen further, to 35. The sphere's plasmon needs ε₁ near −3.5 and a small ε₂.", "From 0.3 eV, the lowest energy that is looked at, to 0.43 eV, ε₁ is negative for one polarisation and positive for another. But to count as hyperbolic it has to be larger in size than ε₂ in both, and no such range is 0.05 eV wide. Within that stretch it comes nearest at 0.30 eV, where ε is −11 + 61i along a and 9.6 + 55i along c.", "These are the figures of the magnetic order that is given, and can change much with that order. The plasma energy and colour can be far off if the moments are false. Correlation, which makes the electrons of a narrow f band heavier, is left out, so the real plasma energies are probably lower. Its magnetic order, with its orbitals, has less symmetry than the structure, and so adds to any difference between polarisations. Domains, or warmth, would average that part out. r²SCAN misplaces the f levels of Pu, so the transitions from or to them are unreliable.", "The order of its spins splits polarisations that the structure makes alike, so its contrast between polarisations and any hyperbolic range may owe something to that order, and aren't given as values.", "The remaining notes are on the crystal's structure and ground state.", "The crystal lies 246 meV per atom above another structure of this formula, one from the Materials Project in space group Fm-3m.", "In its magnetic order, a distortion strains the crystal by up to 2.0%, which is averaged out in the structure that is given."]}, "run_times": {"this_property": ["r²SCAN single point with independent-particle optics (4 atoms, 2,366 k-points, k·p interpolation between the k-points, spin-polarised): 9.3 min on 16 vCPUs (Intel Xeon)."]}}